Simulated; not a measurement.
{"formula": "ScZr6Co2", "space_group": "Immm", "property": "vacancy", "of": {"defect": "Co vacancy", "site": ["Co", "4j", 0.5, 0, 0.1232], "charge": 0}, "method": {"name": "r²SCAN supercell, relaxed in a fixed cell", "program": "dft", "known_error": "In 25 pure metals the vacancy's energy was 0.3 eV from the measured one on average and up to 1.1 eV off; no alloy or metallic compound was checked, and of magnetic compounds only two oxides, whose O vacancies were 0.3 and 0.9 eV too high."}, "notes": ["It is in a supercell of 54 atoms that repeats every 9.5 Å.", "In the compound the chemical potential of Co is at most its element's, and wherever it is lower, the vacancy costs less by as much.", "An element's sites are numbered in the order in which the structure lists them.", "The remaining notes are on the crystal's structure and ground state.", "r²SCAN puts the magnetic metals Cr, Fe and Co too low in energy beside many of their compounds, so one that has been made can seem unstable, most of all where that element is among its competing phases."], "values": {"formation_energy_with_its_atom_put_in_its_element_eV": 0.85, "the_same_with_no_atom_moved_eV": 1.33, "element_as": "ferromagnetic fcc Co (space group Fm-3m, lower in r²SCAN than its usual form)", "change_of_net_moment_muB": 0.0}, "structure": {"cell": {"a": 8.048, "b": 9.477, "c": 9.601}, "sites": [["Sc", "2a", 0, 0, 0], ["Sc", "2c", 0.5, 0.5, 0], ["Zr", "8l", 0, 0.2196, 0.2209], ["Zr", "8m", 0.2979, 0, 0.3079], ["Zr", "8n", 0.3074, 0.1989, 0], ["Co", "4g", 0, 0.3594, 0], ["Co", "4j", 0.5, 0, 0.1232]], "relaxed_in": "r²SCAN", "starting_structure": "a calculated one from the Alexandria database"}, "ground_state": {"method": "r²SCAN", "program": "dft", "energy_above_hull_meV_per_atom": 127, "magnetic_order": "none"}, "notes_on_the_results": {"notes": ["Of the sites that DFT relaxed, the cheapest is Co2.", "Relaxing moves the nearest atoms: 1 Co by 0.35 Å inwards; 6 Zr by between 0.27 Å inwards and 0.05 Å outwards.", "A learned potential (PET-OMat) gave DFT its first guesses, and found no other low minimum by pushing the atoms around this vacancy. From the undistorted crystal, DFT reached the same energy. Also relaxed: Co1 from its first guess, 0.76 eV higher (its largest move is Co's 0.19 Å); Co1 from a pushed guess, 0.90 eV higher (its largest move is Co's 1.34 Å and its shortest new contact is Co–Zr at 3.06 Å). That comparison is only on the relaxation's coarser k-points."]}, "run_times": {"this_property": ["The learned potential PET-OMat, relaxations of a supercell with a vacancy (53 atoms, 2 defect positions): 41 s on 16 vCPUs (AMD EPYC).", "r²SCAN relaxation in a fixed cell, 7 runs (16 k-points): from 51 s (54 atoms, 6 steps) to 20 min (53 atoms, spin-polarised, 17 steps) on 16 vCPUs (Intel Xeon), summing to 37 min.", "r²SCAN single point, 12 runs: from 31 s (53 atoms, 16 k-points) to 14 min (53 atoms, 16 k-points, spin-polarised) on 16 vCPUs, summing to 54 min.", "r²SCAN single point (18 atoms, 48 k-points): 37 s on 4 vCPUs (Intel Xeon).", "Together these used 24 vCPU-hours.", "Its runs, timed or not, include those on the perfect crystal, but not any shared ones behind its element's energy."]}}